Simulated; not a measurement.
{"formula": "CuGaTe0.208S1.792", "space_group": "I-42d", "property": "random alloy", "of": {"alloy": "CuGa(Te1-xSx)2", "x": 0.896}, "method": {"name": "r²SCAN+rVV10 on a special quasirandom cell of 96 atoms, at 0 K and without the entropy of mixing; the gap is HSE06's without spin–orbit coupling, self-consistent on one k-point, plus what a dense mesh adds in the end members, and with degenerate band edges averaged", "program": "The DFT code, and icet 4.0 for the arrangement", "known_error": "In our tests on 14 alloys of tetrahedral semiconductors, the gap (with spin–orbit coupling, where that was calculated) was on average 0.2 eV narrower than the measured one (mostly at low temperature); and outside the nitrides the bowing was on average 0.1 eV off, and usually too small."}, "notes": ["The distances are means over each shared site's 4 nearest atoms."], "structure": {"cell": {"a": 5.371, "c": 10.627}, "sites": [["Cu", "4a", 0, 0, 0], ["Ga", "4b", 0, 0, 0.5], [{"Te": 0.104, "S": 0.896}, "8d", 0.2481, 0.25, 0.125]], "relaxed_in": "r²SCAN+rVV10", "starting_structure": "one between the relaxed CuGaTe2 and CuGaS2, both begun in the structure of CuGaTe2, which is a calculated one from the Materials Project"}, "values": {"band_gap_eV": 1.94, "band_gap_with_spin_orbit_eV": 1.93, "gap_type": "direct", "valence_top_at": "Γ", "conduction_bottom_at": "Γ", "bowing_at_this_x_eV": 1.86, "bowing_with_spin_orbit_eV": 1.68, "end_members_gaps_in_this_structure_eV": {"CuGaTe2": 1.39, "CuGaS2": 2.2}, "mixing_energy_meV_per_atom": 22.1, "interaction_parameter_eV_per_shared_site": 0.473, "formation_energy_eV_per_atom": -0.65, "density_g_per_cm3": 4.71, "volume_Å3_per_atom": 19.16, "volume_above_vegards_law_percent": 0.0, "mean_nearest_neighbour_distances_Å": {"Cu–Te": 2.53, "Cu–S": 2.29, "Ga–Te": 2.55, "Ga–S": 2.3}}, "ground_state": {"method": "r²SCAN+rVV10", "program": "dft", "energy_above_hull_meV_per_atom": 22}, "notes_on_the_results": {"notes": ["The structure is the supercell's average, in CuGaTe2's symmetry, and the atoms lie up to 0.35 Å from its sites. A learned potential took the relaxation's first steps, and DFT finished it.", "The formation energy is relative to fcc Cu, α-Ga, orthorhombic S₈ and trigonal Te."]}, "run_times": {"this_property": ["r²SCAN+rVV10 single point, 4 runs (8 atoms): from 6 s (75 k-points) to 12 s (75 k-points, spin-polarised) on 4 vCPUs (AMD EPYC), summing to 37 s.", "r²SCAN+rVV10 relaxation (8 atoms, 5×5×5 k-mesh, 5 steps): 11 s on 4 vCPUs (AMD EPYC).", "r²SCAN+rVV10 single point with band energies, 2 runs (8 atoms, 147 k-points): 7 s (bands at 3 k-points) and 17 s (bands at 70 k-points) on 4 vCPUs (AMD EPYC).", "r²SCAN+rVV10+SOC single point with band energies, 2 runs (8 atoms, 75 k-points): 14 s (bands at 8 k-points) and 35 s (with a search for the band edges over many further k-points) on 16 vCPUs (Intel Xeon).", "The learned potential PET-MAD, first guess at the structure, which DFT may not use (8 atoms): 16 s on 4 vCPUs (AMD EPYC).", "r²SCAN+rVV10 single point, 4 runs (8 atoms): from 9 s (75 k-points, spin-polarised) to 14 s (96 k-points) on 4 vCPUs (AMD EPYC), summing to 42 s.", "r²SCAN+rVV10 relaxation (8 atoms, 75 k-points, 6 steps): 10 s on 4 vCPUs (AMD EPYC).", "r²SCAN+rVV10 relaxation (96 atoms, 2×2×2 k-mesh, 4 steps): 99 s on 16 vCPUs (AMD EPYC).", "r²SCAN+rVV10 single point with band energies, 4 runs (8 atoms): from 6 s (12 k-points, bands at 3 k-points) to 12 s (75 k-points, bands at 61 k-points) on 4 vCPUs (AMD EPYC), summing to 34 s.", "r²SCAN+rVV10 single point with band energies (96 atoms, 1 k-point, bands at 1 k-point): 19 s on 16 vCPUs (AMD EPYC).", "The learned potential PET-MAD, relaxations of the shaken end members, with the choice of their supercell (96 atoms): 2.3 min on 4 vCPUs (AMD EPYC).", "HSE06 single point with band energies, 4 runs (8 atoms, bands at 3 k-points): from 14 s to 22 s (both of those: 12 k-points) on 16 vCPUs (AMD EPYC), summing to 76 s.", "icet and the learned potential PET-MAD, search for a special quasirandom structure, and its relaxation to start DFT from (96 atoms): 61 s on 4 vCPUs (AMD EPYC).", "r²SCAN+rVV10+SOC single point with band energies, 2 runs (8 atoms, 12 k-points, bands at 3 k-points): 13 to 23 s each on 4 vCPUs (AMD EPYC).", "r²SCAN+rVV10+SOC single point with band energies (96 atoms, 1 k-point, bands at 1 k-point): 84 s on 16 vCPUs (AMD EPYC).", "HSE06 single point with unfolded bands (96 atoms, 1 k-point, bands at 1 k-point): 26 min on 16 vCPUs (AMD EPYC).", "Together these used 8.8 vCPU-hours.", "Of these, the runs added for a random alloy's supercell (methods run: r²SCAN+rVV10, a learned potential, HSE06, r²SCAN+rVV10+SOC) used 8.6 vCPU-hours.", "A calculation may also rest on runs that weren't added for it.", "Its runs, timed or not, include those on its pure end members."]}}